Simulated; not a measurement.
{"formula": "BaYBSe4", "space_group": "P2_1/m", "property": "infrared spectrum", "method": {"name": "r²SCAN+rVV10, from the harmonic vibrations at Γ and the Born charges, with the response to a field in r²SCAN", "program": "dft", "known_error": "In our tests of r²SCAN on 200 measured infrared and Raman lines of 41 crystals, half of the frequencies were within 1.6% and nine in ten within 7%, soft ones worst, but no intensity was compared with a measurement."}, "notes": ["By symmetry, the optical modes are 13Ag + 8Bg, seen in Raman spectra alone; and 7Au + 11Bu, seen in infrared spectra alone.", "Only a few kinds of bond are examined in naming a mode's motion, so it may also stretch others.", "The lines are at their harmonic, transverse frequencies, and a negative one is imaginary. Stability away from Γ wasn't calculated. Intensities are areas, averaged over directions and for a mole of the formula as it's written. A relative one has the largest as 100, and is null where symmetry forbids the line. Brackets give the direction of the field that is absorbed. Only the main shares of the kinetic energy are given.", "The remaining notes are on the crystal's structure and ground state.", "The gap in r²SCAN+rVV10 is typically 20 to 30% too narrow, by our tests."], "caution": "Some of these results are doubtful; see the notes after them.", "structure": {"cell": {"a": 6.417, "b": 6.679, "c": 8.591, "beta": 108.42}, "sites": [["Ba", "2e", 0.2257, 0.25, 0.4299], ["Y", "2e", 0.2665, 0.25, 0.9454], ["B", "2e", 0.7088, 0.25, 0.8159], ["Se", "2e", 0.8938, 0.25, 0.6529], ["Se", "2e", 0.8988, 0.25, 0.061], ["Se", "4f", 0.4964, 0.5043, 0.2262]], "relaxed_in": "r²SCAN+rVV10", "starting_structure": "a calculated one from the Alexandria database"}, "values": {"infrared_active_lines": 18, "strongest_line_cm-1": null, "as_calculated_for_the_unstable_structure": {"strongest_line_cm-1": 525, "its_intensity_km_per_mol": 390, "total_intensity_km_per_mol": 1931, "highest_polar_longitudinal_frequency_cm-1": 584, "lines": [{"frequency_cm-1": -60, "symmetry": "Au (∥ b)", "relative_intensity": 28, "raman_active": false, "kinetic_energy": "Se 76%, Y 23%"}, {"frequency_cm-1": 35, "symmetry": "Bg", "relative_intensity": null, "raman_active": true, "kinetic_energy": "Se 45%, Y 42%"}, {"frequency_cm-1": 54, "symmetry": "Ag", "relative_intensity": null, "raman_active": true, "kinetic_energy": "Ba 65%, Se 25%"}, {"frequency_cm-1": 66, "symmetry": "Bu (⊥ b)", "relative_intensity": 7, "raman_active": false, "kinetic_energy": "Ba 71%, Se 16%"}, {"frequency_cm-1": 70, "symmetry": "Au (∥ b)", "relative_intensity": 2, "raman_active": false, "kinetic_energy": "Ba 60%, Y 23%, Se 17%"}, {"frequency_cm-1": 75, "symmetry": "Bg", "relative_intensity": null, "raman_active": true, "kinetic_energy": "Ba 52%, Se 45%"}, {"frequency_cm-1": 83, "symmetry": "Ag", "relative_intensity": null, "raman_active": true, "kinetic_energy": "Ba 63%, Se 30%"}, {"frequency_cm-1": 90, "symmetry": "Bg", "relative_intensity": null, "raman_active": true, "kinetic_energy": "Se 83%", "motion": "shifts BSe₄ groups"}, {"frequency_cm-1": 91, "symmetry": "Ag", "relative_intensity": null, "raman_active": true, "kinetic_energy": "Se 44%, Ba 40%"}, {"frequency_cm-1": 97, "symmetry": "Ag", "relative_intensity": null, "raman_active": true, "kinetic_energy": "Se 58%, Y 35%"}, {"frequency_cm-1": 99, "symmetry": "Au (∥ b)", "relative_intensity": 7, "raman_active": false, "kinetic_energy": "Se 88%", "motion": "turns BSe₄ groups"}, {"frequency_cm-1": 109, "symmetry": "Bu (⊥ b)", "relative_intensity": 37, "raman_active": false, "kinetic_energy": "Ba 57%, Se 41%"}, {"frequency_cm-1": 111, "symmetry": "Bg", "relative_intensity": null, "raman_active": true, "kinetic_energy": "Se 49%, Y 33%, Ba 18%"}, {"frequency_cm-1": 120, "symmetry": "Bg", "relative_intensity": null, "raman_active": true, "kinetic_energy": "Se 95%", "motion": "turns BSe₄ groups"}, {"frequency_cm-1": 120, "symmetry": "Ag", "relative_intensity": null, "raman_active": true, "kinetic_energy": "Se 73%, Ba 20%", "motion": "shifts BSe₄ groups"}, {"frequency_cm-1": 126, "symmetry": "Bu (⊥ b)", "relative_intensity": 18, "raman_active": false, "kinetic_energy": "Se 80%", "motion": "turns BSe₄ groups"}, {"frequency_cm-1": 126, "symmetry": "Ag", "relative_intensity": null, "raman_active": true, "kinetic_energy": "Se 72%, Y 27%"}, {"frequency_cm-1": 131, "symmetry": "Bu (⊥ b)", "relative_intensity": 55, "raman_active": false, "kinetic_energy": "Se 55%, Y 39%"}, {"frequency_cm-1": 135, "symmetry": "Au (∥ b)", "relative_intensity": 0, "raman_active": false, "kinetic_energy": "Se 99%", "motion": "bends BSe₄ groups"}, {"frequency_cm-1": 142, "symmetry": "Au (∥ b)", "relative_intensity": 14, "raman_active": false, "kinetic_energy": "Se 75%, Y 22%"}, {"frequency_cm-1": 149, "symmetry": "Bg", "relative_intensity": null, "raman_active": true, "kinetic_energy": "Se 99%", "motion": "bends BSe₄ groups"}, {"frequency_cm-1": 153, "symmetry": "Au (∥ b)", "relative_intensity": 33, "raman_active": false, "kinetic_energy": "Se 83%", "motion": "stretches Y–Se"}, {"frequency_cm-1": 156, "symmetry": "Bu (⊥ b)", "relative_intensity": 10, "raman_active": false, "kinetic_energy": "Se 66%, Y 30%", "motion": "bends BSe₄ groups"}, {"frequency_cm-1": 159, "symmetry": "Ag", "relative_intensity": null, "raman_active": true, "kinetic_energy": "Se 54%, Y 43%", "motion": "stretches Y–Se"}, {"frequency_cm-1": 166, "symmetry": "Bg", "relative_intensity": null, "raman_active": true, "kinetic_energy": "Se 78%, Y 19%", "motion": "bends BSe₄ groups"}, {"frequency_cm-1": 174, "symmetry": "Bu (⊥ b)", "relative_intensity": 14, "raman_active": false, "kinetic_energy": "Se 85%", "motion": "bends BSe₄ groups"}, {"frequency_cm-1": 179, "symmetry": "Ag", "relative_intensity": null, "raman_active": true, "kinetic_energy": "Se 70%, Y 28%", "motion": "bends BSe₄ groups"}, {"frequency_cm-1": 194, "symmetry": "Ag", "relative_intensity": null, "raman_active": true, "kinetic_energy": "Se 77%, Y 21%", "motion": "bends BSe₄ groups"}, {"frequency_cm-1": 199, "symmetry": "Ag", "relative_intensity": null, "raman_active": true, "kinetic_energy": "Se 87%", "motion": "bends BSe₄ groups"}, {"frequency_cm-1": 205, "symmetry": "Bu (⊥ b)", "relative_intensity": 29, "raman_active": false, "kinetic_energy": "Se 63%, Y 36%", "motion": "stretches Y–Se"}, {"frequency_cm-1": 211, "symmetry": "Bu (⊥ b)", "relative_intensity": 10, "raman_active": false, "kinetic_energy": "Se 71%, Y 28%", "motion": "bends BSe₄ groups"}, {"frequency_cm-1": 234, "symmetry": "Bu (⊥ b)", "relative_intensity": 10, "raman_active": false, "kinetic_energy": "Se 98%", "motion": "stretches B–Se symmetrically"}, {"frequency_cm-1": 235, "symmetry": "Ag", "relative_intensity": null, "raman_active": true, "kinetic_energy": "Se 97%", "motion": "stretches B–Se symmetrically"}, {"frequency_cm-1": 515, "symmetry": "Ag", "relative_intensity": null, "raman_active": true, "kinetic_energy": "B 94%", "motion": "stretches B–Se antisymmetrically"}, {"frequency_cm-1": 525, "symmetry": "Bu (⊥ b)", "relative_intensity": 100, "raman_active": false, "kinetic_energy": "B 94%", "motion": "stretches B–Se antisymmetrically"}, {"frequency_cm-1": 567, "symmetry": "Bg", "relative_intensity": null, "raman_active": true, "kinetic_energy": "B 94%", "motion": "stretches B–Se antisymmetrically"}, {"frequency_cm-1": 567, "symmetry": "Au (∥ b)", "relative_intensity": 55, "raman_active": false, "kinetic_energy": "B 94%", "motion": "stretches B–Se antisymmetrically"}, {"frequency_cm-1": 571, "symmetry": "Ag", "relative_intensity": null, "raman_active": true, "kinetic_energy": "B 94%", "motion": "stretches B–Se antisymmetrically"}, {"frequency_cm-1": 573, "symmetry": "Bu (⊥ b)", "relative_intensity": 64, "raman_active": false, "kinetic_energy": "B 94%", "motion": "stretches B–Se antisymmetrically"}]}}, "ground_state": {"method": "r²SCAN+rVV10", "program": "dft", "energy_above_hull_meV_per_atom": 39, "magnetic_order": "none"}, "notes_on_the_results": {"notes": ["No line or strength counts as a value, since the structure is unstable.", "The Born charges, as means over directions and each element's atoms, are 3.02 for Ba, 3.62 for Y, 1.53 for B and −2.04 for Se. A line's dipole needn't follow from the mean Born charges, since their principal values run from 2.53 to 3.88 for Ba, from 2.78 to 4.38 for Y and from −2.89 to −1.58 for Se.", "An imaginary frequency means that in r²SCAN+rVV10 the crystal would distort along that vibration. Moving the atoms along the vibration at 60i cm⁻¹ would lower the space group to P2_1."]}, "run_times": {"this_property": ["r²SCAN+rVV10 finite-difference Γ-point phonons with their ground state (14 atoms, 48 k-points): 5.0 min on 16 vCPUs (Intel Xeon).", "r²SCAN DFPT permittivity and Born charges with their ground state (14 atoms, 48 k-points, further k-points of its own for the field's response): 2.0 min on 16 vCPUs (Intel Xeon).", "Together these used 1.9 vCPU-hours."]}}